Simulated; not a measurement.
{"formula": "PtTe", "space_group": "R-3m", "property": "dilute substitutional solute", "of": {"solute": "Cu"}, "method": {"name": "r²SCAN+rVV10 supercell, relaxed in a fixed cell and corrected for its strain", "program": "dft", "known_error": "In pure non-magnetic metals, plain r²SCAN missed 22 measured heats of solution by 0.13 eV on average and up to 0.5, 32 changes of volume by 0.6 Å³ and up to 3.8, with transition metals' the worst, and 18 bindings with a vacancy by 0.07 eV and up to 0.2, and all three heats at saturation were 0.3 to 0.7 eV too high; no compound was checked."}, "notes": ["One atom of Cu took the place of one of Pt or Te in a supercell of 48 atoms that repeats every 10.7 Å, and the atoms were relaxed in the fixed cell. Each of two unlike sites was calculated.", "The values leave out spin–orbit coupling."], "caution": "The crystal's structure or ground state is in some doubt; see the notes after the results.", "values": {"replaces": "Pt", "heat_of_solution_from_its_element_eV": 0.93, "chemical_potential_of_the_replaced_atom_for_that_heat_from_its_element_eV": -0.08, "heat_of_solution_at_saturation_eV": 1.23, "change_of_volume_Å3_per_solute_atom": -1.5}, "structure": {"cell": {"a": 3.964, "c": 20.212}, "sites": [["Pt", "6c", 0, 0, 0.1301], ["Te", "6c", 0, 0, 0.4024]], "relaxed_in": "r²SCAN+rVV10", "starting_structure": "a measured one from the Crystallography Open Database"}, "ground_state": {"method": "r²SCAN+rVV10", "program": "dft", "energy_above_hull_meV_per_atom": 0, "magnetic_order": "none"}, "notes_on_the_results": {"notes": ["Its heat of solution on Pt is 0.93 eV, counted from fcc Cu (space group Fm-3m). That is for the growth of the host that favours the solute most, with a chemical potential, counted from the element at 0 K, of −0.08 eV for Pt, in equilibrium with solid Pt₃Te₄ from the Materials Project. The heat would be 1.46 eV on Te, in the growth that favours each. So those differences needn't be site preferences. The Cu prefers the site of Pt to that of Te by 0.61 eV where the host is grown poorest in Pt, and the site of Pt to that of Te by 0.45 eV where it is poorest in Te. At saturation the heat on Pt is 1.23 eV, with chemical potentials, counted from the elements at 0 K, of −0.29 eV for Cu and −0.08 eV for Pt, in equilibrium with solid Pt₃Te₄ from the Materials Project and solid Pt₃Cu from Alexandria. That heat depends on how stable solid Pt₃Cu really is, for which only a predicted structure was used. The higher the heat at saturation, the less dissolves.", "With the Cu on Pt, relaxing moves the nearest atoms: 3 Te by 0.06 Å inwards; 3 Pt by 0.04 Å inwards. The Cu ends 0.08 Å off the site, and as nearest neighbours has 3 Te at 2.58 Å and 3 Pt at 2.64 Å. By the cell's stress and the host's bulk modulus, each atom of Cu would shrink the crystal by 1.5 Å³, or 7% of a mean atom's volume. The Cu has next to no moment.", "On Te the Cu would change the volume by −0.2 Å³, ends 1.18 Å off the site, and has 6 Pt at 2.45 to 2.70 Å and 1 Te at 2.80 Å.", "No site between the atoms was calculated. Each cell was relaxed again after the Cu had been pushed 0.3 Å off its place, so that no symmetry could hold it. That gained no more than 0.02 eV. A lower form may still have been missed. Zero-point motion and the entropy of vibrations are left out.", "The remaining notes are on the crystal's structure and ground state.", "Learned potentials relaxed some other structures of this formula and put them higher, and DFT didn't calculate them, so one may still be lower."]}, "run_times": {"this_property": ["Choice of a supercell: 4 s on 16 vCPUs (AMD EPYC).", "r²SCAN+rVV10 single point (4 atoms, 1,800 k-points): 27 s on 16 vCPUs (AMD EPYC).", "r²SCAN+rVV10 single point, 6 runs: from 28 s (4 atoms, 1,800 k-points) to 3.4 min (48 atoms, 150 k-points) on 16 vCPUs (AMD EPYC), summing to 9.7 min.", "r²SCAN+rVV10 relaxation in a fixed cell, 6 runs (48 atoms, 16 k-points): from 46 s (4 steps) to 80 s (9 steps) on 16 vCPUs (AMD EPYC), summing to 6.1 min.", "Together these used 4.3 vCPU-hours.", "Its runs, timed or not, include those on the perfect crystal, but not any shared ones behind its elements' energies and its competing phases."]}}